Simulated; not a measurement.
{"formula": "Nb4ZnC2S", "space_group": "P-6m2", "property": "electric field gradients and quadrupole couplings", "method": {"name": "r²SCAN", "program": "dft", "known_error": "In our tests on 74 crystals, 83 quadrupole couplings of various elements lay typically 10% from the measured ones, and within 25% four times in five, though small ones can be far off."}, "notes": ["The gradients are for atoms at rest. Vzz is the tensor's principal value of largest size. A coupling is the size of eQVzz/h, for the isotope's tabulated quadrupole moment Q (Stone, IAEA, INDC(NDS)-0833, 2021). A site's number counts its element's sites in the structure's order."], "caution": "Some of these results are doubtful; see the notes after them.", "structure": {"cell": {"a": 3.23, "c": 12.505}, "sites": [["Nb", "2g", 0, 0, 0.3581], ["Nb", "2h", "1/3", "2/3", 0.1729], ["Zn", "1a", 0, 0, 0], ["C", "2i", "2/3", "1/3", 0.2611], ["S", "1d", "1/3", "2/3", 0.5]], "relaxed_in": "r²SCAN", "starting_structure": "a calculated one from the Open Quantum Materials Database"}, "values": {"sites": {"Nb1": {"Vzz_1e21_V_per_m2": 0.63, "asymmetry": 0.0, "Vzz_axis": "along c", "isotope": "93Nb", "quadrupole_coupling_size_MHz": 4.85, "highest_NQR_line_MHz": 0.808}, "Nb2": {"Vzz_1e21_V_per_m2": 3.15, "asymmetry": 0.0, "Vzz_axis": "along c", "isotope": "93Nb", "quadrupole_coupling_size_MHz": 24.4, "highest_NQR_line_MHz": 4.06}, "Zn": {"Vzz_1e21_V_per_m2": -8.52, "asymmetry": 0.0, "isotope": "67Zn", "quadrupole_coupling_size_MHz": 25.1, "highest_NQR_line_MHz": 7.54}, "C": {"Vzz_1e21_V_per_m2": 0.33, "asymmetry": 0.0}, "S": {"Vzz_1e21_V_per_m2": 3.55, "asymmetry": 0.0, "isotope": "33S", "quadrupole_coupling_size_MHz": 5.95, "highest_NQR_line_MHz": 2.98}}}, "ground_state": {"method": "r²SCAN", "program": "dft", "energy_above_hull_meV_per_atom": 52, "magnetic_order": "none"}, "notes_on_the_results": {"notes": ["At Nb1, a coarser mesh of k-points changes the gradient by 5%.", "By Löwdin's projections, Nb1's d orbitals hold 4.19 electrons, and dxy + dx²−y² − (dxz + dyz)/2 − dz² is +0.09, with z along the axis of Vzz; Nb2's d orbitals hold 4.28 electrons, and dxy + dx²−y² − (dxz + dyz)/2 − dz² is −0.13, with z along the axis of Vzz. These counts move charge from anions to cations, so they compare only between sites with like neighbours, and to about 0.03 electron. A positive imbalance makes Vzz more positive, but uneven p orbitals, which aren't counted, often outweigh it.", "At Zn, C and S, a coarser mesh of k-points may change the gradient by up to a quarter, or by 0.04 × 10²¹ V/m² where it is small."]}, "run_times": {"this_property": ["r²SCAN single point with electric field gradients (8 atoms, 4,375 k-points): 17 s on 16 vCPUs (AMD EPYC).", "r²SCAN single point with electric field gradients (8 atoms, 2,000 k-points): 29 s on 4 vCPUs (AMD EPYC).", "r²SCAN single point (8 atoms, 900 k-points): 25 s on 4 vCPUs (AMD EPYC).", "Together these used 8.1 vCPU-minutes."]}}